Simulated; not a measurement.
{"formula": "CaTiO3", "space_group": "Pm-3m", "property": "large polarons", "method": {"name": "r²SCAN, by Fröhlich's model and Feynman's solution of it, from the band masses, the Born charges and the vibrations at Γ", "program": "dft", "known_error": "In our tests on six simple semiconductors and halides, the electrons' coupling lay within 20% of the value that follows from measurements in five (listed by Devreese, arXiv:cond-mat/0004497) and was half of it in CuCl (whose measured phonon we took from memory), and holes, edges of d or f bands and compounds of Pb, Bi or Po weren't tested."}, "notes": ["Masses are in electron masses, at the polar phonons' energy from each band edge, and α is the Fröhlich coupling. The model leaves out short-range forces, which can trap a carrier whatever its α.", "The remaining notes are on the crystal's structure and ground state.", "The gap in r²SCAN is typically 20 to 30% too narrow, by our tests."], "caution": "Some of these results are doubtful; see the notes after them.", "values": {"electron_frohlich_coupling": null, "electron_polaron_binding_meV": null, "electron_polaron_mass_m_e": null, "hole_frohlich_coupling": null, "hole_polaron_binding_meV": null, "hole_polaron_mass_m_e": null, "mean_longitudinal_polar_phonon_meV": null}, "structure": {"cell": {"a": 3.852}, "sites": [["Ca", "1a", 0, 0, 0], ["Ti", "1b", 0.5, 0.5, 0.5], ["O", "3c", 0, 0.5, 0.5]], "relaxed_in": "r²SCAN", "starting_structure": "a calculated one from the Materials Project"}, "ground_state": {"method": "r²SCAN", "program": "dft", "energy_above_hull_meV_per_atom": 66, "magnetic_order": "none"}, "notes_on_the_results": {"notes": ["A vibration at Γ is imaginary, at 131i cm⁻¹, so the crystal would distort. That vibration's kinetic energy is 61% O and 33% Ca.", "ε∞ is 5.58. What follows is for the undistorted crystal, and leaves out any vibration that stays imaginary with the long wave's own field. By the others, 1/ε∞ − 1/ε₀, as a mean over directions, is 0.192, which is over 1/ε∞, as it can be only in an unstable crystal. The longitudinal polar modes that screen most lie between 56 and 105 meV. Of all this, only ε∞ counts as a value.", "Electrons, at Γ: the conductivity mass is 0.66, and α uses ⟨√m⟩² = 0.75, over 3 bands. Summed over the polar modes, α is 2.26, and with a mean phonon of 78 meV the length √(ħ/2mω) is 8.0 Å. The polaron is bound by 183 meV, and its mass is 1.1. The bands' mixing, which is left out, would make the polaron heavier. By direction and band, the masses run from about 0.41 to 4.6 or more, so one mass stands for them only roughly. None of these numbers for the electrons counts as a value, since the crystal would distort.", "Holes, at R: the conductivity mass is 1.8, and α uses ⟨√m⟩² = 1.6, over 3 bands. Summed over the polar modes, α is 3.31, and with a mean phonon of 78 meV the length √(ħ/2mω) is 5.5 Å. The polaron is bound by 272 meV, and its mass is 3.8. The bands' mixing, which is left out, would make the polaron heavier. By direction and band, the masses run from about 0.80 to 9.8 or more, so one mass stands for them only roughly. So heavy a carrier, with so short a length, may really be a small polaron, which this model doesn't describe. None of these numbers for the holes counts as a value, since the crystal would distort.", "The remaining notes are on the crystal's structure and ground state.", "The crystal lies 66 meV per atom above another structure of this formula, a measured one (COD 1567488) in space group Pnma."]}, "run_times": {"this_property": ["r²SCAN DFPT Γ-point phonons, permittivity and Born charges with their ground state (5 atoms, 256 k-points, 256-point k-mesh for the field's response in a reduced basis): 41 s on 4 vCPUs (AMD EPYC).", "r²SCAN single point with band energies, 2 runs (5 atoms, 256 k-points, bands at 49 k-points): 1 s each on 4 vCPUs (AMD EPYC).", "Together these used 2.9 vCPU-minutes."]}}